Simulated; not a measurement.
{"formula": "Li2V6O13", "space_group": "C2/m", "property": "magnetic ground state among collinear orders", "method": {"name": "r²SCAN+U (U = 1 eV on V)", "program": "dft", "known_error": "On oxides and halides with a U in our tests, it told rightly whether a magnet has a net moment or is an antiferromagnet in 158 of 184, missed measured ordered moments by 0.3 μB on average, and gave an order to 10 of 11 that really have none. Its competing phases and elements may have used any of our builds. Put on one zero, their energies agreed within 0.13 meV per atom in nine of ten, but about one magnetic run in fifty ended in another state."}, "notes": ["The moments are spins alone, and a site's is that within a sphere whose radius is about 0.4 of its atom's shortest bond.", "A label such as V1 counts that element's sites, in the structure's order.", "The polarisation is averaged over about 0.1 eV.", "A U can give moments to a compound with one d electron that really has none, as it does the metal SrVO₃, and VO₂, whose ions really pair."], "caution": "Some of these results are doubtful; see the notes after them.", "values": {"magnetic_order": "ferromagnetic", "kind_of_order_is_decided_in_this_method": false, "net_moment_μB_per_formula_unit": 6.0, "magnetisation_T": 0.3, "site_moments_μB": {"V1": 1.07, "V2": 0.63, "V3": 0.66, "O1": -0.04, "O2": -0.07, "O3": -0.09, "O4": -0.08, "O7": -0.07}, "spin_polarisation_at_fermi_level_percent": 100, "whole_band_gap_of_the_insulating_spin_eV": 3.9, "list_of_orders": [{"order": "parallel spins", "energy_meV_per_magnetic_atom": 0}, {"order": "spins opposed in none of the V1–V1 pairs at 2.90 Å, all of the V1–V3 pairs at 2.99 Å, all of the V2–V2 pairs at 3.12 Å, none of the V1–V3 pairs at 3.60 Å, none of the V1–V1 pairs at 3.64 Å, none of the V2–V2 pairs at 3.64 Å and none of the V1–V2 pairs at 3.73 Å", "energy_meV_per_magnetic_atom": 7.0}, {"order": "spins opposed in none of the V1–V1 pairs at 2.90 Å, none of the V1–V3 pairs at 2.99 Å, none of the V2–V2 pairs at 3.12 Å, none of the V1–V3 pairs at 3.60 Å, none of the V1–V1 pairs at 3.64 Å, none of the V2–V2 pairs at 3.64 Å and all of the V1–V2 pairs at 3.73 Å", "energy_meV_per_magnetic_atom": 8.2}, {"order": "spins opposed in all of the V1–V1 pairs at 2.90 Å, half of the V1–V3 pairs at 2.99 Å, half of the V2–V2 pairs at 3.12 Å, all of the V1–V3 pairs at 3.60 Å, all of the V1–V1 pairs at 3.64 Å, all of the V2–V2 pairs at 3.64 Å and all of the V1–V2 pairs at 3.73 Å", "energy_meV_per_magnetic_atom": 57}]}, "structure": {"cell": {"a": 11.85, "b": 3.642, "c": 10.996, "beta": 100.36}, "sites": [["Li", "4i", 0.4048, 0, 0.857], ["V", "4i", 0.0921, 0, 0.6063], ["V", "4i", 0.1445, 0, 0.9514], ["V", "4i", 0.2047, 0, 0.3609], ["O", "2a", 0, 0, 0], ["O", "4i", 0.0689, 0, 0.4285], ["O", "4i", 0.1115, 0, 0.8005], ["O", "4i", 0.1541, 0, 0.2114], ["O", "4i", 0.261, 0, 0.5963], ["O", "4i", 0.3186, 0, 0.9929], ["O", "4i", 0.3751, 0, 0.3739]], "relaxed_in": "r²SCAN+U (U = 1 eV on V)", "starting_structure": "a measured one from the Crystallography Open Database"}, "ground_state": {"method": "r²SCAN+U", "program": "dft", "energy_above_hull_meV_per_atom": 53}, "notes_on_the_results": {"notes": ["By their coarse meshes of k-points, the list's energies can be several meV off.", "The magnetic order is undecided, since the lowest states are too close to rank with confidence. One of them has opposed spins and no net moment, and the values are for another. The pairs that O bridges at over 140° are V–O–V at 3.60 to 3.77 Å (146 to 180°).", "No state is clearly lower than this one, of those found from 42 collinear starts. The list's distances and energies, per V, are from rougher runs with fewer k-points, on the structure relaxed from parallel spins. With the two compared states relaxed and with the full k-points, the best other state (spins opposed in none of the V1–V1 pairs at 2.90 Å, all of V1–V3 at 2.99 Å, none of V2–V2 at 3.12 Å, none of V1–V3 at 3.60 Å, none of V1–V1 at 3.64 Å, none of V2–V2 at 3.64 Å and none of V1–V2 at 3.73 Å) lies 0.6 meV per V lower. That is so slight that parallel spins are shown by convention. The list leaves out further states, from +13.6 up.", "The best other state, which lay at +13.6 meV per V in the rougher runs, has relaxed into a structure that differs from the ground state's by a strain of up to 0.7% and shifts of up to 0.23 Å. A start with parallel spins that is relaxed from there reaches no clearly lower form.", "The electrons with a U may settle in several states, and this is the lowest that a search found in this cell.", "It is a half-metal, with its gap in the minority spin.", "The crystal comes out as a metal with its U, which suits insulators: a U favours moments, and an order of charges or orbitals that would open a gap can be missed."]}}